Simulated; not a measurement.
{"material": "I4/mcm Cr₅B₃(101) on P-6m2 MoP(10-10)", "family": "joints between two conductors", "design": {"substrate": "MoP", "film": "Cr5B3", "fit": 1}, "method": "One abrupt interface between two stoichiometric slabs in vacuum, at 0 K, with the film strained to the substrate. Indices are on the axes of each space group's standard setting. Each crystal was relaxed beforehand in r²SCAN+rVV10 in VASP. The learned potential PET-MAD ranked its faces and endings, and with D3 chose the arrangement, and but for magnetic metals and some other magnets set the film's thinning and inner displacements and each slab's far face, which DFT holds as they are. r²SCAN+rVV10 in our DFT code (PAW, 480 eV, dipole correction) relaxed up to 6 Å on each side of the interface, and the same atoms of each slab alone, for up to three pairs of endings. The values are those of the pair with the highest work of separation less the cost of its two cuts, which is the potential's less what the bare slabs gain in DFT.", "check_against_measurements": {"summary": "The works were compared with published values for 30 pairs. The 6 pairs of solid elements, whose values rest on estimated surface energies, were 0.27 J/m² off (root mean square), but the 24 of a metal on a carbide, nitride or boride, mostly measured as liquid drops and then raised by 28% (the median by which the solid metals' calculated surface energies exceed their liquids' measured surface tensions), were 1.3 J/m² too high on average, and their differences hardly beat predicting none (1.15 against 1.26 J/m²). The work functions of 41 faces, nearly all of elements, were 0.31 eV off, and 0.11 eV too low on average. Works between other compounds, and the distance, are unchecked. About a fifth of the library was added after this comparison: most of its magnets, ordered alloys and semimetals, every crystal of over 24 atoms, and those with Pr, Nd or a noble gas.", "properties": {"work of separation": {"bar": "missed, with an error in a change of 1.18 J/m², against a bar of 0.45 and 1.44 for predicting no change", "least_change_taken_as_resolved": "1.45 J/m²"}, "contact potential": {"bar": "missed, with an error in a change of 0.41 eV, against a bar of 0.30 and 0.82 for predicting no change", "least_change_taken_as_resolved": "0.45 eV"}}}, "warnings": ["Nothing tests how far the two crystals would react in time, or whether this interface could be grown. Other faces, endings or oxygen contents can give very different values."], "caution": "Some of these results are doubtful; see the notes after them.", "substrate": {"formula": "MoP", "space_group": "P-6m2", "lattice_lengths_A": [3.229, 3.229, 3.18], "face": "(10-10)", "cells_in_the_ending": 1, "outer_planes_before_relaxing": "P, Mo at 0.9 Å, P at 2.8 Å", "on_the_relaxed_bare_face": "each element's outermost atom lies at a depth of 0.0 Å for P and 1.0 Å for Mo", "bare_work_function_eV": 5.42}, "film": {"formula": "Cr5B3", "space_group": "I4/mcm", "lattice_lengths_A": [5.404, 5.404, 9.836], "face": "(101)", "cells_in_the_ending": 1, "outer_planes_before_relaxing": "B, Cr₃ at 0.6 Å, B at 1.1 Å, Cr at 1.4 Å", "on_the_relaxed_bare_face": "each element's outermost atom lies at a depth of 0.0 Å for B and 0.6 Å for Cr", "note": "The lattice lengths are the unstrained crystal's, and the bare levels the strained film's.", "bare_work_function_eV": 4.81}, "fit": "3 cells of Cr₅B₃(101) on 9 of MoP(10-10), with [13-1] along [1-210], in 92.4 Å² and 210 atoms; the film is strained by +3.6% and −1.9% in the plane and −0.2% along its normal", "values": {"work_of_separation_J_per_m2": 3.96, "shortest_distance_across_A": 1.89, "contact_potential_eV": -0.6}, "standard_errors": {"work_of_separation_J_per_m2": 0.03, "contact_potential_eV": 0.15, "shortest_distance_across_A": 0.03}, "definitions": {"work_of_separation_J_per_m2": "The energy to part the interface into two relaxed slabs, with the film still strained.", "shortest_distance_across_A": "The shortest distance between an atom of the substrate and one of the film.", "contact_potential_eV": "The film's work function less the substrate's, on the bare faces that join.", "standard_errors": "Rough allowances for tied endings, a field in a slab, charge in r²SCAN's bands or a semimetal's gap on the k-mesh. They aren't statistical, and leave out the method's own error."}, "search": ["the learned potential PET-MAD, with D3's dispersion, relaxed 30 placings of 3 pairs of endings, and has a work of separation of 4.24 J/m² for this one", "MoP ends, before relaxing and in one cell of its face, in P, Mo at 0.9 Å, P at 2.8 Å", "Cr₅B₃ ends, before relaxing and in one cell of its face, in B, Cr₃ at 0.6 Å, B at 1.1 Å, Cr at 1.4 Å"], "other_endings": ["in the same DFT with Cr₅B₃ ending in Cr, B at 0.3 Å, Cr₃ at 0.9 Å, B at 1.4 Å, which ranks 0.04 J/m² behind: contact potential −0.90 eV and work of separation 3.90 J/m², with a bare work function of 4.52 eV for Cr₅B₃ and B–P nearest across (its joined cell's furthest atom, of P, moved 0.76 Å)", "in the same DFT with Cr₅B₃ ending in B, Cr at 0.3 Å, B at 0.6 Å, Cr₃ at 1.2 Å, which ranks 0.25 J/m² behind: contact potential −0.53 eV and work of separation 3.69 J/m², with a bare work function of 4.89 eV for Cr₅B₃ and B–P nearest across (its joined cell's furthest atom, of B, moved 0.33 Å)", "another pair of endings ties with the first, in this ranking or in the potential's alone, so its values could have come first"], "bonding": "shortest distance across 1.89 Å (B–P, the film's atom first); contacts within 1.17 times their covalent radii and 0.7 Å of both atoms' shortest: B–P 4.3 per nm² at 1.89–2.20 Å, Cr–P 20.6 per nm² at 2.24–2.60 Å, B–Mo 4.3 per nm² at 2.31–2.54 Å, Cr–Mo 5.4 per nm² at 2.68–2.95 Å", "structure": {"cell_A": [[0.0, 9.688, 0.0], [-9.54, -3.229, 0.0], [0.0, 0.0, 38.4]], "symbols": "Mo P Mo P Mo P Mo P Mo P Mo P Mo P Mo P Mo P Mo P Mo P Mo P Mo P Mo P Mo P Mo P Mo P Mo P Mo P Mo P Mo P Mo P Mo P Mo P Mo P Mo P Mo P Mo P Mo P Mo P Mo P Mo P Mo P Mo P Mo P Mo P Mo P Mo P Mo P Mo P Mo P Mo P Mo P Mo P Mo P Cr B Cr B Cr Cr Cr B Cr B Cr B Cr Cr Cr B Cr B Cr B Cr Cr Cr B Cr B Cr B Cr Cr Cr B Cr B Cr B Cr Cr Cr B Cr B Cr B Cr Cr Cr B Cr B Cr B Cr Cr Cr B Cr B Cr B Cr Cr Cr B Cr B Cr B Cr Cr Cr B Cr B Cr B Cr Cr Cr B Cr B Cr B Cr Cr Cr B Cr B Cr B Cr Cr Cr B Cr B Cr B Cr Cr Cr B Cr B Cr B Cr Cr Cr B Cr B Cr B Cr Cr Cr B", "substrate_atoms": 90, "positions_from_the_learned_potential_A": [[-6.36, 3.23, 7.04], [-4.77, 1.61, 7.74], [-6.36, 1.61, 9.65], [-4.77, 0.0, 10.57], [-6.36, 3.23, 12.44], [-4.77, 1.61, 13.37], [-6.35, 1.63, 15.24], [-4.79, 0.0, 16.18], [-6.33, -0.02, 18.05], [-4.78, 1.58, 19.23], [-6.36, 6.46, 7.04], [-4.77, 4.84, 7.74], [-6.36, 4.84, 9.65], [-4.77, 3.23, 10.57], [-6.36, 6.46, 12.44], [-4.77, 4.84, 13.37], [-6.36, 4.82, 15.22], [-4.77, 3.23, 16.23], [-6.32, 3.34, 18.09], [-4.61, 4.92, 19.18], [-6.36, -0.0, 7.04], [-4.77, 8.07, 7.74], [-6.36, -1.62, 9.65], [-4.77, 6.46, 10.57], [-6.36, -0.0, 12.44], [-4.77, -1.61, 13.37], [-6.36, -1.61, 15.22], [-4.8, 6.44, 16.1], [-6.34, 6.29, 17.96], [-4.84, 7.93, 18.92], [-3.18, 3.23, 7.04], [-1.59, 1.61, 7.74], [-3.18, 1.61, 9.65], [-1.59, 0.0, 10.57], [-3.18, 3.23, 12.44], [-1.59, 1.61, 13.37], [-3.19, 1.63, 15.24], [-1.63, 0.0, 16.09], [-3.19, 0.0, 18.0], [-1.56, 1.65, 18.77], [-3.18, 6.46, 7.04], [-1.59, 4.84, 7.74], [-3.18, 4.84, 9.65], [-1.59, 3.23, 10.57], [-3.18, 6.46, 12.44], [-1.59, 4.84, 13.37], [-3.18, 4.82, 15.22], [-1.59, 3.25, 16.18], [-3.18, 3.24, 18.05], [-1.68, 4.95, 19.24], [-3.18, -0.0, 7.04], [-1.59, 8.07, 7.74], [-3.18, 8.07, 9.65], [-1.59, 6.46, 10.57], [-3.18, -0.0, 12.44], [-1.59, 8.07, 13.37], [-3.19, 8.06, 15.21], [-1.58, 6.44, 16.09], [-3.19, 6.4, 17.85], [-1.68, 8.02, 18.72], [-0.0, 3.23, 7.04], [-7.95, -1.62, 7.74], [-0.0, 1.61, 9.65], [-7.95, 6.46, 10.57], [0.0, 3.23, 12.44], [-7.95, -1.61, 13.37], [-9.54, -1.59, 15.22], [-7.93, 6.45, 16.12], [-0.01, 0.06, 17.86], [-7.88, -1.74, 18.94], [-0.0, 6.46, 7.04], [-7.95, 1.61, 7.74], [-0.0, 4.84, 9.65], [-7.95, 0.0, 10.57], [0.0, 6.46, 12.44], [-7.95, 1.61, 13.37], [-9.52, 1.61, 15.23], [-7.92, 0.01, 16.17], [-9.49, 0.04, 18.02], [-7.89, 1.71, 18.87], [-0.0, 9.69, 7.04], [-7.95, 4.84, 7.74], [-0.0, 8.07, 9.65], [-7.95, 3.23, 10.57], [0.0, 9.69, 12.44], [-7.95, 4.84, 13.37], [-9.54, 4.84, 15.21], [-7.92, 3.24, 16.22], [-0.05, 6.43, 18.0], [-8.55, 4.9, 19.3], [-5.23, 7.1, 31.36], [-7.17, 6.38, 31.04], [-1.02, 7.39, 30.76], [-6.36, 3.3, 30.66], [-9.18, -3.03, 30.16], [-5.46, 5.2, 30.2], [-7.89, 4.69, 29.92], [-4.4, 6.93, 29.5], [-6.64, 7.17, 29.12], [-0.37, 8.26, 28.88], [-2.55, 7.55, 28.56], [-6.57, 5.2, 28.27], [-4.49, 5.63, 27.83], [-8.04, 3.72, 27.69], [-8.44, 6.13, 27.58], [-6.34, 6.56, 27.13], [-0.86, 7.45, 26.84], [-9.4, -1.84, 26.53], [-6.31, 4.65, 26.2], [-8.52, 4.79, 25.91], [-5.05, 7.04, 25.47], [-7.55, 6.61, 25.34], [-0.5, 9.42, 25.22], [-0.22, 7.35, 24.79], [-2.42, 7.49, 24.5], [-5.69, 5.35, 24.14], [-7.88, 4.7, 23.84], [-8.75, 6.64, 23.51], [-6.64, 7.08, 23.12], [-0.67, 8.41, 22.98], [-4.24, 6.53, 22.89], [-2.17, 6.95, 22.44], [-6.22, 4.58, 22.07], [-8.43, 3.87, 21.87], [-8.45, 6.06, 21.41], [-1.14, -0.14, 21.2], [-0.88, 7.43, 20.82], [-3.4, 7.08, 20.57], [-5.79, 6.65, 20.66], [-6.78, 4.92, 19.98], [-2.05, 1.72, 31.36], [-3.99, 1.0, 31.04], [-7.38, -1.22, 30.76], [-3.18, 7.61, 30.66], [-6.0, 1.28, 30.16], [-2.28, -0.18, 30.2], [-4.71, -0.69, 29.92], [-1.22, 1.54, 29.5], [-3.46, 1.79, 29.12], [-6.73, -0.36, 28.88], [-8.91, -1.06, 28.56], [-3.39, -0.18, 28.27], [-1.31, 0.25, 27.83], [-4.86, 8.03, 27.69], [-5.26, 0.75, 27.58], [-3.16, 1.18, 27.13], [-7.22, -1.16, 26.84], [-6.22, 2.47, 26.53], [-3.13, -0.73, 26.2], [-5.34, -0.59, 25.91], [-1.87, 1.66, 25.47], [-4.37, 1.23, 25.34], [-6.86, 0.8, 25.24], [-6.58, -1.27, 24.8], [-8.78, -1.14, 24.49], [-2.52, -0.01, 24.17], [-4.7, -0.66, 23.87], [-5.57, 1.28, 23.54], [-3.47, 1.7, 23.1], [-7.07, -0.18, 23.06], [-1.08, 1.15, 22.85], [-8.52, -1.71, 22.4], [-3.01, -0.79, 22.16], [-5.16, -1.39, 21.9], [-5.32, 0.77, 21.48], [-7.47, 0.88, 21.22], [-7.11, -1.15, 20.95], [-0.15, 1.63, 20.51], [-2.75, 1.25, 20.63], [-2.44, -0.74, 20.2], [-8.41, 2.79, 31.36], [-0.81, 5.3, 31.04], [-4.2, 3.09, 30.76], [-0.0, 2.23, 30.66], [-2.82, 5.58, 30.16], [-8.64, 0.89, 30.2], [-1.53, 3.62, 29.92], [-7.58, 2.62, 29.5], [-0.28, 6.1, 29.12], [-3.55, 3.95, 28.88], [-5.73, 3.24, 28.56], [-0.21, 4.12, 28.27], [-7.67, 1.32, 27.83], [-1.68, 2.65, 27.69], [-2.08, 5.06, 27.58], [-9.52, 2.26, 27.13], [-4.04, 3.14, 26.84], [-3.04, 6.78, 26.53], [-9.49, 0.35, 26.2], [-2.16, 3.72, 25.91], [-8.23, 2.73, 25.47], [-1.19, 5.53, 25.34], [-3.69, 5.11, 25.24], [-3.41, 3.04, 24.78], [-5.6, 3.18, 24.49], [-8.88, 1.04, 24.17], [-1.53, 3.62, 23.85], [-2.4, 5.58, 23.56], [-0.31, 5.99, 23.14], [-3.87, 4.12, 22.98], [-7.44, 2.2, 22.9], [-5.36, 2.65, 22.42], [-9.38, 0.25, 22.15], [-2.05, 2.9, 21.82], [-2.09, 5.07, 21.53], [-4.26, 5.23, 21.18], [-4.08, 3.2, 20.84], [-6.65, 2.78, 20.64], [-9.13, 2.16, 20.69], [-8.65, 0.15, 20.17]], "relaxed_positions_A": [[-6.36, 3.23, 7.04], [-4.77, 1.61, 7.74], [-6.36, 1.61, 9.65], [-4.77, 0.0, 10.57], [-6.36, 3.23, 12.44], [-4.77, 1.61, 13.37], [-6.36, 1.64, 15.25], [-4.79, 0.01, 16.19], [-6.34, -0.02, 18.09], [-4.79, 1.59, 19.27], [-6.36, 6.46, 7.04], [-4.77, 4.84, 7.74], [-6.36, 4.84, 9.65], [-4.77, 3.23, 10.57], [-6.36, 6.46, 12.44], [-4.77, 4.84, 13.37], [-6.36, 4.83, 15.23], [-4.77, 3.23, 16.22], [-6.34, 3.33, 18.07], [-4.69, 4.89, 19.21], [-6.36, -0.0, 7.04], [-4.77, 8.07, 7.74], [-6.36, -1.62, 9.65], [-4.77, 6.46, 10.57], [-6.36, 0.0, 12.44], [-4.77, -1.61, 13.37], [-6.37, -1.61, 15.23], [-4.8, 6.44, 16.12], [-6.34, 6.34, 17.98], [-4.8, 7.94, 18.94], [-3.18, 3.23, 7.04], [-1.59, 1.61, 7.74], [-3.18, 1.61, 9.65], [-1.59, 0.0, 10.57], [-3.18, 3.23, 12.44], [-1.59, 1.61, 13.37], [-3.19, 1.64, 15.24], [-1.63, 0.01, 16.1], [-3.17, 0.01, 18.03], [-1.58, 1.67, 18.8], [-3.18, 6.46, 7.04], [-1.59, 4.84, 7.74], [-3.18, 4.84, 9.65], [-1.59, 3.23, 10.57], [-3.18, 6.46, 12.44], [-1.59, 4.84, 13.37], [-3.18, 4.83, 15.22], [-1.6, 3.26, 16.19], [-3.19, 3.26, 18.06], [-1.69, 4.95, 19.27], [-3.18, -0.0, 7.04], [-1.59, 8.07, 7.74], [-3.18, 8.07, 9.65], [-1.59, 6.46, 10.57], [-3.18, 0.0, 12.44], [-1.59, 8.07, 13.37], [-3.2, 8.07, 15.22], [-1.59, 6.44, 16.11], [-3.2, 6.38, 17.89], [-1.69, 8.01, 18.76], [-0.0, 3.23, 7.04], [-7.95, -1.62, 7.74], [-0.0, 1.61, 9.65], [-7.95, 6.46, 10.57], [0.0, 3.23, 12.44], [-7.95, -1.61, 13.37], [-9.54, -1.6, 15.23], [-7.95, 6.45, 16.13], [-0.01, 0.1, 17.89], [-7.9, -1.71, 18.96], [-0.0, 6.46, 7.04], [-7.95, 1.61, 7.74], [-0.0, 4.84, 9.65], [-7.95, 0.0, 10.57], [0.0, 6.46, 12.44], [-7.95, 1.61, 13.37], [-9.53, 1.62, 15.24], [-7.92, 0.01, 16.19], [-9.49, 0.07, 18.05], [-7.89, 1.73, 18.89], [-0.0, 9.69, 7.04], [-7.95, 4.84, 7.74], [-0.0, 8.07, 9.65], [-7.95, 3.23, 10.57], [0.0, 9.69, 12.44], [-7.95, 4.84, 13.37], [-9.55, 4.85, 15.21], [-7.94, 3.26, 16.21], [-0.05, 6.44, 18.03], [-8.52, 4.94, 19.3], [-5.18, 7.08, 31.42], [-7.13, 6.36, 31.09], [-0.98, 7.37, 30.82], [-6.32, 3.28, 30.71], [-9.14, -3.05, 30.22], [-5.42, 5.18, 30.26], [-7.85, 4.67, 29.98], [-4.35, 6.9, 29.56], [-6.6, 7.15, 29.18], [-0.33, 8.23, 28.94], [-2.51, 7.52, 28.62], [-6.53, 5.18, 28.33], [-4.45, 5.61, 27.89], [-8.0, 3.7, 27.74], [-8.4, 6.11, 27.64], [-6.3, 6.54, 27.19], [-0.82, 7.43, 26.89], [-9.36, -1.86, 26.59], [-6.27, 4.63, 26.25], [-8.47, 4.77, 25.96], [-5.01, 7.02, 25.52], [-7.51, 6.59, 25.4], [-0.46, 9.4, 25.26], [-0.19, 7.33, 24.84], [-2.38, 7.46, 24.54], [-5.68, 5.34, 24.2], [-7.86, 4.68, 23.89], [-8.71, 6.63, 23.56], [-6.61, 7.07, 23.17], [-0.66, 8.41, 23.03], [-4.22, 6.5, 22.94], [-2.15, 6.92, 22.46], [-6.2, 4.58, 22.1], [-8.39, 3.86, 21.9], [-8.46, 6.05, 21.47], [-1.13, -0.15, 21.22], [-0.86, 7.45, 20.87], [-3.39, 7.06, 20.63], [-5.77, 6.64, 20.68], [-6.77, 4.91, 20.01], [-2.0, 1.69, 31.42], [-3.95, 0.98, 31.09], [-7.34, -1.24, 30.82], [-3.14, 7.58, 30.71], [-5.96, 1.26, 30.22], [-2.24, -0.21, 30.26], [-4.67, -0.71, 29.98], [-1.17, 1.52, 29.56], [-3.42, 1.77, 29.18], [-6.69, -0.38, 28.94], [-8.87, -1.09, 28.62], [-3.35, -0.21, 28.33], [-1.27, 0.22, 27.89], [-4.82, 8.01, 27.74], [-5.22, 0.73, 27.64], [-3.12, 1.16, 27.19], [-7.18, -1.19, 26.89], [-6.18, 2.45, 26.59], [-3.09, -0.75, 26.25], [-5.29, -0.61, 25.96], [-1.83, 1.63, 25.52], [-4.33, 1.21, 25.4], [-6.83, 0.78, 25.29], [-6.54, -1.29, 24.85], [-8.74, -1.17, 24.54], [-2.49, -0.02, 24.22], [-4.68, -0.67, 23.91], [-5.54, 1.26, 23.58], [-3.45, 1.7, 23.16], [-7.05, -0.19, 23.1], [-1.05, 1.13, 22.9], [-8.5, -1.73, 22.44], [-2.98, -0.82, 22.21], [-5.14, -1.41, 21.94], [-5.31, 0.76, 21.54], [-7.44, 0.87, 21.23], [-7.11, -1.16, 20.99], [-0.15, 1.62, 20.55], [-2.74, 1.24, 20.69], [-2.46, -0.75, 20.23], [-8.36, 2.77, 31.42], [-0.77, 5.28, 31.09], [-4.16, 3.07, 30.82], [0.04, 2.2, 30.71], [-2.78, 5.56, 30.22], [-8.6, 0.87, 30.26], [-1.49, 3.59, 29.98], [-7.53, 2.6, 29.56], [-0.24, 6.08, 29.18], [-3.51, 3.93, 28.94], [-5.69, 3.22, 28.62], [-0.17, 4.1, 28.33], [-7.63, 1.3, 27.89], [-1.64, 2.62, 27.74], [-2.04, 5.03, 27.64], [-9.48, 2.23, 27.19], [-4.0, 3.12, 26.89], [-3.0, 6.75, 26.59], [-9.45, 0.32, 26.25], [-2.11, 3.7, 25.96], [-8.19, 2.71, 25.52], [-1.15, 5.51, 25.4], [-3.65, 5.09, 25.29], [-3.37, 3.03, 24.84], [-5.57, 3.15, 24.54], [-8.85, 1.03, 24.23], [-1.51, 3.61, 23.89], [-2.36, 5.56, 23.6], [-0.27, 5.98, 23.18], [-3.86, 4.12, 23.03], [-7.42, 2.18, 22.95], [-5.34, 2.63, 22.46], [-9.36, 0.24, 22.2], [-2.02, 2.88, 21.87], [-2.09, 5.03, 21.57], [-4.25, 5.21, 21.21], [-4.05, 3.18, 20.88], [-6.62, 2.78, 20.68], [-9.13, 2.16, 20.73], [-8.65, 0.14, 20.2]], "largest_force_eV_per_A": 0.048}, "notes_on_the_results": {"warnings": ["The joined cell has rearranged, moving an atom of B in Cr₅B₃ by 1.3 Å, and another search could end elsewhere.", "The crystals have begun to react or mix, and the values include that. These atoms have lost at least half of their shortest bonds to their own crystal, and are bonded to the other: 2 B of Cr₅B₃ (from B to P).", "Alone, the slab of Cr₅B₃ has rearranged, moving an atom of B by 2.2 Å. Its bare levels are that slab's, and the work is measured against it."]}, "run_times": ["structure search with the learned potential PET-MAD and D3 (210 atoms): 466 s on 16 vCPUs (AMD EPYC).", "r²SCAN+rVV10 relaxation of a slab in our DFT code, 7 runs (90 to 210 atoms): 174 to 707 s each on 16 vCPUs (Intel Xeon).", "r²SCAN+rVV10 single point of a slab in our DFT code, 7 runs (90 to 210 atoms): 177 to 1,099 s each on 16 vCPUs (Intel Xeon)."]}